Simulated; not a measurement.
{"formula": "CuCo4AlSe8", "space_group": "F-43m", "property": "band gap", "method": {"name": "HSE06, without phonons or spin–orbit coupling, but for the values that name the coupling", "program": "dft", "known_error": "In our tests on eight compounds of Cr, Fe, Co or Ni without moments, HSE06's gap was always wider than the measured one, by 0.5 to 2.3 eV, about as much as it lay above plain r²SCAN's."}, "notes": ["If this gap lies between the filled and the empty d levels of Co, HSE06 may overstate it, since in pyrite it sets such levels over 1 eV farther apart than GW does (Zhang and Jiang, 2021, Front. Chem. 9, 747972).", "HSE06's band edges were sought on its k-mesh, at points where the ground state's bands lie at or near their edges, and where its own levels pointed to a narrower gap. So a place that symmetry doesn't fix is usually taken from those bands, and is only rough.", "The change that spin–orbit coupling makes to the gap is from HSE06 made self-consistent with it.", "Coordinates of k are in the reciprocal axes of the conventional cell."], "values": {"band_gap_eV": 1.1, "gap_type": "indirect", "valence_top_at": "Γ", "conduction_bottom_at": "near k = (1, 0.11, 0.11)", "least_direct_gap_eV": 1.86, "least_direct_gap_at": "near k = (0.78, 0, 0)", "band_gap_with_spin_orbit_eV": 0.96, "least_direct_gap_with_spin_orbit_eV": 1.75}, "structure": {"cell": {"a": 10.072}, "sites": [["Cu", "4a", 0, 0, 0], ["Co", "16e", 0.6278, 0.6278, 0.6278], ["Al", "4c", 0.25, 0.25, 0.25], ["Se", "16e", 0.3876, 0.3876, 0.3876], ["Se", "16e", 0.8614, 0.8614, 0.8614]], "relaxed_in": "r²SCAN", "starting_structure": "a guess, made by putting other elements into a structure that a learned potential had relaxed, and scaling its cell"}, "ground_state": {"method": "r²SCAN", "program": "dft", "energy_above_hull_meV_per_atom": 16, "band_gap_eV": 0.57, "magnetic_order": "none"}, "run_times": {"this_property": ["HSE06 single point with band energies (14 atoms, 4×4×4 k-mesh, bands at 2 k-points): 56 s on 16 vCPUs (AMD EPYC).", "r²SCAN+SOC single point with band energies (14 atoms, 4×4×4 k-mesh, with a search for the band edges over many further k-points): 16 s on 16 vCPUs (AMD EPYC).", "HSE06+SOC single point with band energies (14 atoms, 4×4×4 k-mesh, bands at 2 k-points): 5.2 min on 32 vCPUs (AMD EPYC).", "Together these used 3.1 vCPU-hours."]}}